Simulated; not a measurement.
{"formula": "Ce3Nd4PmN8", "space_group": "R-3m", "property": "relaxed structure and formation energy", "method": {"name": "r²SCAN", "program": "our DFT code", "known_error": "On compounds of trivalent lanthanides with 4f in the core in our tests, it missed measured volumes by 1.5% and five formation enthalpies by 0.1 eV per atom on average. Its competing phases and elements may have used any of our builds. Put on one zero, their energies agreed within 0.13 meV per atom in nine of ten, but about one magnetic run in fifty ended in another state."}, "notes": ["A learned potential took the relaxation's first steps, and DFT finished it. No distortion of lower symmetry was looked for, except any that an order of spins or orbitals brings, so the crystal may be unstable against one.", "The hull is built from a list of measured and predicted phases of these elements, in the same method. Most of those were relaxed by a learned potential and then loosely by DFT, which in a few left the potential's cell as it was.", "The density takes Pm's mass number as 145.", "The states at the Fermi level are averaged over about 0.1 eV.", "A label such as Nd1 counts that element's sites, in the structure's order.", "Our list of phases has no other structure of this formula, so none was compared.", "Nd and Pm are calculated as trivalent, with their 4f electrons held in the core, so those moments and levels are left out. Their PAW files are pslibrary's, regenerated with an added f projector that was set by agreement with VASP.", "Holding 4f in the core leaves false steps in formation energy from one lanthanide to the next. The energy above the hull mostly cancels these steps. r²SCAN leaves the 4f electron of trivalent Ce at the Fermi level, which can make an insulator a metal. A partly filled 4f shell has several states in r²SCAN, and a calculation can end in one that is up to 0.1 eV per atom above the lowest. A frozen 4f shell overstates the lanthanides' contraction.", "Promethium has no stable isotope, so this crystal is radioactive.", "r²SCAN can give a metal moments that are too large, or that the real one lacks, and can choose the wrong order.", "The moment on Ce is the spin alone, without the orbital moment, which opposes the spin and is usually larger."], "caution": "Some of these results are doubtful; see the notes after them.", "structure": {"cell": {"a": 7.227, "c": 17.711}, "sites": [["Ce", "9d", 0.5, 0, 0.5], ["Nd", "3a", 0, 0, 0], ["Nd", "9e", 0.5, 0, 0], ["Pm", "3b", 0, 0, 0.5], ["N", "6c", 0, 0, 0.2468], ["N", "18h", 0.1646, 0.8354, 0.0864]], "relaxed_in": "r²SCAN", "before_relaxation": {"source": "a calculated one from the Alexandria database", "space_group": "R-3m", "cell": {"a": 7.218, "c": 17.681}, "sites": [["Ce", "9d", 0.5, 0, 0.5], ["Nd", "3a", 0, 0, 0], ["Nd", "9e", 0.5, 0, 0], ["Pm", "3b", 0, 0, 0.5], ["N", "6c", 0, 0, 0.245], ["N", "18h", 0.1633, 0.8367, 0.0878]]}}, "values": {"formation_energy_eV_per_atom": -1.659, "energy_above_hull_meV_per_atom": 1, "band_gap_eV": 0.0, "states_at_fermi_level_per_eV_per_atom": 0.49, "unenhanced_sommerfeld_coefficient_mJ_per_K2_per_mol_of_atoms": 1.15, "density_g_per_cm3": 7.8, "volume_Å3_per_atom": 16.69, "magnetic_order_without_the_4f_moments_of_Nd_and_Pm": "antiferromagnetic", "kind_of_order_is_decided_in_this_method": false, "net_moment_without_the_4f_moments_of_Nd_and_Pm_μB_per_formula_unit": 0.0, "dimensions_of_bonding": 3, "is_polar": false, "nearest_neighbours_Å": {"Ce–N": 2.51, "Pm–N": 2.55, "Nd–N": 2.57}, "neighbours": {"Ce": "6 N (4 at 2.51 and 2 at 2.52 Å), 4 Ce at 3.61 Å, 2 Pm at 3.61 Å and 6 Nd at 3.61 Å [CeN₆ octahedron]", "Nd1": "6 N at 2.57 Å, 6 Nd at 3.61 Å and 6 Ce at 3.61 Å [NdN₆ octahedron]", "Nd2": "6 N (2 at 2.59 and 4 at 2.60 Å), 6 Nd at 3.61 Å, 4 Ce at 3.61 Å and 2 Pm at 3.61 Å [NdN₆ octahedron]", "Pm": "6 N at 2.55 Å, 6 Ce at 3.61 Å and 6 Nd at 3.61 Å [PmN₆ octahedron]", "N1": "3 Ce at 2.52 Å and 3 Nd at 2.59 Å", "N2": "2 Ce at 2.51 Å, 1 Pm at 2.55 Å and 3 Nd (1 at 2.57 and 2 at 2.60 Å)"}, "lowest_mixture_of_other_formulas": [{"formula": "CeNdN2", "space_group": "R-3m", "share_of_atoms": 0.5, "formation_energy_eV_per_atom": -1.664, "structure_is_from": "the Materials Project"}, {"formula": "CeNd4N5", "space_group": "I4/m", "share_of_atoms": 0.312, "formation_energy_eV_per_atom": -1.632, "structure_is_from": "Alexandria"}, {"formula": "CePm2N3", "space_group": "C2/c", "share_of_atoms": 0.188, "formation_energy_eV_per_atom": -1.697, "structure_is_from": "Alexandria"}], "energy_above_that_mixture_meV_per_atom": 1}, "notes_on_the_results": {"notes": ["Through its 6 N, Ce shares edges with 4 Ce, 6 Nd and 2 Pm, and corners with 6 Nd. Through its 6 N, Nd1 shares edges with 6 Ce and 6 Nd, and corners with 6 Pm. Through its 6 N, Nd2 shares edges with 4 Ce, 6 Nd and 2 Pm, and corners with 6 Ce. Through its 6 N, Pm shares edges with 6 Ce and 6 Nd, and corners with 6 Nd.", "The formation energy is relative to fcc Ce, double hcp Nd, double hcp Pm and N₂ molecules.", "The magnetic order is undecided, since the lowest states are too close to rank with confidence."]}, "run_times": {"relaxation_and_ground_state": ["The learned potential PET-OMat, first guess at the structure, which DFT may not use (16 atoms): 6 s on 4 vCPUs (Intel Xeon).", "Our DFT code, r²SCAN single point, 4 runs (16 atoms): from 11 s (5×5×5 k-mesh, light settings) to 23 s (50 k-points, spin-polarised) on 4 vCPUs (Intel Xeon), summing to 74 s.", "Our DFT code, r²SCAN single point, 9 runs (spin-polarised): from 21 s (32 atoms, 64 k-points, light settings) to 78 s (32 atoms, 512 k-points) on 16 vCPUs, summing to 6.5 min.", "Our DFT code, r²SCAN relaxation (16 atoms, 196 k-points, spin-polarised, 6 steps): 32 s on 16 vCPUs (Intel Xeon).", "Our DFT code, r²SCAN single point with band energies (32 atoms, 512 k-points, bands at 68 k-points, spin-polarised): 3.8 min on 16 vCPUs (Intel Xeon).", "Together these used 3.0 vCPU-hours."]}}